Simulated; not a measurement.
{"series": "Ions by the loss of O from MoO2X, in the gas", "what_changes": "the ligand X", "about": "These values are gathered from the members' own records, and the series may have further members that aren't given here. A pair of members is compared in the methods that have both. The methods disagree on it if two put it in opposite orders, each by more than any stated margin, and it's otherwise too close to tell if one is within that margin. Signs are counted likewise. A percentage is null where the mean size is within the margin. Agreement between methods doesn't show that they're right.", "quantities": [{"quantity": "the threshold at 0 K of dissociative attachment, with the electron on what is lost, in eV", "methods_and_checks": ["A threshold is the least energy that an electron has to bring for the parts at rest, with no barrier or resonance calculated, and a negative one means that the step gives out energy. Single points in PySCF, in a triple-zeta basis with diffuse functions (quadruple zeta for CCSD(T)), on ωB97X-D3(BJ) structures, with a shared spin–orbit shift and, unless the value is vertical, zero-point energy. A member may never have been made. Each ion has the lowest form that any start reached. Other isomers weren't searched for, and may lie lower. Thresholds of attachment aren't checked against measurements."], "members": [{"member": "e⁻ + MoO2H → Mo(O)H + O⁻ (X = H)", "note": "ωB97M-V is 0.37 eV from CCSD(T) for this value, so the main value is unsure. CCSD(T) is unsure, since its triples move it by 0.60 eV for this value.", "ωB97M-V": 4.81, "PBE0-D3(BJ)": 4.88, "r²SCAN-D4": 5.19, "B2GP-PLYP-D3(BJ)": 5.36, "CCSD(T)": 5.18}, {"member": "e⁻ + MoO2Me → Mo(O)Me + O⁻ (X = Me)", "ωB97M-V": 4.89, "PBE0-D3(BJ)": 4.96, "r²SCAN-D4": 5.27, "B2GP-PLYP-D3(BJ)": 5.41, "CCSD(T)": 5.24}, {"member": "e⁻ + MoO2Et → Mo(O)Et + O⁻ (X = Et)", "note": "MoO2Et has 1 further Mo–H contact at a bonding distance (2.01 Å).", "ωB97M-V": 5.18, "PBE0-D3(BJ)": 5.23, "r²SCAN-D4": 5.5, "B2GP-PLYP-D3(BJ)": 5.66, "CCSD(T)": 5.51}, {"member": "e⁻ + MoO2F → MoOF + O⁻ (X = F)", "ωB97M-V": 4.62, "PBE0-D3(BJ)": 4.68, "r²SCAN-D4": 5.0, "B2GP-PLYP-D3(BJ)": 5.1, "CCSD(T)": 4.94}, {"member": "e⁻ + MoO2Cl → MoOCl + O⁻ (X = Cl)", "note": "ωB97M-V is 0.35 eV from CCSD(T) for this value, so the main value is unsure. CCSD(T) is unsure, since its triples move it by 0.61 eV for this value.", "ωB97M-V": 4.58, "PBE0-D3(BJ)": 4.65, "r²SCAN-D4": 4.98, "B2GP-PLYP-D3(BJ)": 5.11, "CCSD(T)": 4.93}, {"member": "e⁻ + MoO2Br → MoOBr + O⁻ (X = Br)", "note": "ωB97M-V is 0.36 eV from CCSD(T) for this value, so the main value is unsure. CCSD(T) is unsure, since its triples move it by 0.62 eV for this value.", "ωB97M-V": 4.57, "PBE0-D3(BJ)": 4.65, "r²SCAN-D4": 4.98, "B2GP-PLYP-D3(BJ)": 5.13, "CCSD(T)": 4.94}, {"member": "e⁻ + MoO2I → MoOI + O⁻ (X = I)", "note": "ωB97M-V is 0.39 eV from CCSD(T) for this value, so the main value is unsure. CCSD(T) is unsure, since its triples move it by 0.62 eV for this value.", "ωB97M-V": 4.56, "PBE0-D3(BJ)": 4.65, "r²SCAN-D4": 4.98, "B2GP-PLYP-D3(BJ)": 5.15, "CCSD(T)": 4.95}, {"member": "e⁻ + MoO2(NH2) → MoO(NH2) + O⁻ (X = NH2, amido)", "ωB97M-V": 4.96, "PBE0-D3(BJ)": 5.01, "r²SCAN-D4": 5.3, "B2GP-PLYP-D3(BJ)": 5.43, "CCSD(T)": 5.29}, {"member": "e⁻ + MoO2(NMe2) → MoO(NMe2) + O⁻ (X = NMe2, dimethylamido)", "ωB97M-V": 5.04, "PBE0-D3(BJ)": 5.07, "r²SCAN-D4": 5.34, "B2GP-PLYP-D3(BJ)": 5.51, "CCSD(T)": 5.38}, {"member": "e⁻ + MoO2(NEtMe) → MoO(NEtMe) + O⁻ (X = NEtMe, ethylmethylamido)", "ωB97M-V": 5.01, "PBE0-D3(BJ)": 5.04, "r²SCAN-D4": 5.31, "B2GP-PLYP-D3(BJ)": 5.48, "CCSD(T)": 5.36}, {"member": "e⁻ + MoO2(NEt2) → MoO(NEt2) + O⁻ (X = NEt2, diethylamido)", "ωB97M-V": 5.02, "PBE0-D3(BJ)": 5.04, "r²SCAN-D4": 5.31, "B2GP-PLYP-D3(BJ)": 5.49}, {"member": "e⁻ + MoO2(OH) → MoO(OH) + O⁻ (X = OH, hydroxo)", "ωB97M-V": 4.68, "PBE0-D3(BJ)": 4.73, "r²SCAN-D4": 5.04, "B2GP-PLYP-D3(BJ)": 5.14, "CCSD(T)": 4.99}, {"member": "e⁻ + MoO2(OMe) → MoO(OMe) + O⁻ (X = OMe, methoxo)", "ωB97M-V": 4.7, "PBE0-D3(BJ)": 4.75, "r²SCAN-D4": 5.05, "B2GP-PLYP-D3(BJ)": 5.17, "CCSD(T)": 5.01}, {"member": "e⁻ + MoO2(OEt) → MoO(OEt) + O⁻ (X = OEt, ethoxo)", "ωB97M-V": 4.72, "PBE0-D3(BJ)": 4.78, "r²SCAN-D4": 5.07, "B2GP-PLYP-D3(BJ)": 5.2, "CCSD(T)": 5.04}, {"member": "e⁻ + MoO2(OiPr) → MoO(OiPr) + O⁻ (X = OiPr, isopropoxo)", "ωB97M-V": 4.74, "PBE0-D3(BJ)": 4.79, "r²SCAN-D4": 5.09, "B2GP-PLYP-D3(BJ)": 5.21, "CCSD(T)": 5.06}, {"member": "e⁻ + MoO2(acac) → MoO(acac) + O⁻ (X = acac, acetylacetonato)", "note": "The quartet of MoO(acac) lies too close to its doublet to be sure of its spin.", "ωB97M-V": 4.9, "PBE0-D3(BJ)": 4.97, "r²SCAN-D4": 5.2, "B2GP-PLYP-D3(BJ)": 5.31}, {"member": "e⁻ + MoO2(Me-amd) → MoO(Me-amd) + O⁻ (X = Me-amd, N,N'-dimethylacetamidinato)", "ωB97M-V": 5.27, "PBE0-D3(BJ)": 5.33, "r²SCAN-D4": 5.57, "B2GP-PLYP-D3(BJ)": 5.73}], "agreement": {"margin": 0.05, "all methods": {"on_each_member's_sign": {"agree": 17, "disagree": 0}, "on_each_pair's_order": {"agree": 103, "disagree": 0, "too_close_to_tell": 33}}, "PBE0-D3(BJ) against ωB97M-V": {"on_each_member's_sign": {"agree": 17, "disagree": 0}, "on_each_pair's_order": {"agree": 116, "disagree": 0, "too_close_to_tell": 20}, "mean_difference": 0.0565, "mean_absolute_difference_as_percent_of_the_mean_size": 1.2, "mean_absolute_difference_in_changes_between_members_as_percent_of_their_mean_size": 8.2}, "r²SCAN-D4 against ωB97M-V": {"on_each_member's_sign": {"agree": 17, "disagree": 0}, "on_each_pair's_order": {"agree": 111, "disagree": 0, "too_close_to_tell": 25}, "mean_difference": 0.349, "mean_absolute_difference_as_percent_of_the_mean_size": 7.2, "mean_absolute_difference_in_changes_between_members_as_percent_of_their_mean_size": 19.3}, "B2GP-PLYP-D3(BJ) against ωB97M-V": {"on_each_member's_sign": {"agree": 17, "disagree": 0}, "on_each_pair's_order": {"agree": 110, "disagree": 0, "too_close_to_tell": 26}, "mean_difference": 0.491, "mean_absolute_difference_as_percent_of_the_mean_size": 10.1, "mean_absolute_difference_in_changes_between_members_as_percent_of_their_mean_size": 18.7}, "CCSD(T) against ωB97M-V": {"on_each_member's_sign": {"agree": 14, "disagree": 0}, "on_each_pair's_order": {"agree": 74, "disagree": 0, "too_close_to_tell": 17}, "mean_difference": 0.34, "mean_absolute_difference_as_percent_of_the_mean_size": 7.1, "mean_absolute_difference_in_changes_between_members_as_percent_of_their_mean_size": 12.4}}}, {"quantity": "the threshold at 0 K of dissociative ionisation, in eV", "methods_and_checks": ["A threshold is the least energy that an electron has to bring for the parts at rest, with no barrier or resonance calculated, and a negative one means that the step gives out energy. Single points in PySCF, in a triple-zeta basis with diffuse functions (quadruple zeta for CCSD(T)), on ωB97X-D3(BJ) structures, with a shared spin–orbit shift and, unless the value is vertical, zero-point energy. A member may never have been made. Each ion has the lowest form that any start reached. Other isomers weren't searched for, and may lie lower. The check that follows covers only the members that are marked as within it. On 16 measured thresholds of dissociative ionisation (of halomethanes, three hydrides and three carbonyls), ωB97M-V is off by a mean of 0.25 eV (2.1%), which passes the limit of 3% that was set beforehand, as do its trends."], "members": [{"member": "e⁻ + MoO2H → Mo(O)H⁺ + O + 2 e⁻ (X = H)", "note": "CCSD(T) is unsure, since its triples move it by 0.70 eV for this value.", "ωB97M-V": 14.14, "PBE0-D3(BJ)": 14.2, "r²SCAN-D4": 14.69, "B2GP-PLYP-D3(BJ)": 14.51, "CCSD(T)": 14.4}, {"member": "e⁻ + MoO2Me → Mo(O)Me⁺ + O + 2 e⁻ (X = Me)", "note": "CCSD(T) is unsure, since its triples move it by 0.66 eV for this value.", "ωB97M-V": 13.88, "PBE0-D3(BJ)": 13.89, "r²SCAN-D4": 14.35, "B2GP-PLYP-D3(BJ)": 14.21, "CCSD(T)": 14.16}, {"member": "e⁻ + MoO2Et → Mo(O)Et⁺ (rearranged) + O + 2 e⁻ (X = Et)", "note": "MoO2Et has 1 further Mo–H contact at a bonding distance (2.01 Å). Mo(O)Et⁺ has 1 new Mo–H contact at a bonding distance (1.86 Å). So this value isn't comparable with an intact ion's. The methods disagree on the spin of Mo(O)Et⁺: the triplet is lower in PBE0-D3(BJ) and r²SCAN-D4, by up to 0.12 eV. The relaxed Mo(O)Et⁺ is taken as the singlet in every method. ωB97M-V is 0.37 eV from CCSD(T) for this value, so the main value is unsure.", "ωB97M-V": 13.68, "PBE0-D3(BJ)": 13.9, "r²SCAN-D4": 14.33, "B2GP-PLYP-D3(BJ)": 14.08, "CCSD(T)": 14.05}, {"member": "e⁻ + MoO2F → MoOF⁺ + O + 2 e⁻ (X = F)", "note": "ωB97M-V is 0.38 eV from CCSD(T) for this value, so the main value is unsure. CCSD(T) is unsure, since its triples move it by 0.67 eV for this value.", "ωB97M-V": 14.49, "PBE0-D3(BJ)": 14.58, "r²SCAN-D4": 15.1, "B2GP-PLYP-D3(BJ)": 14.89, "CCSD(T)": 14.87}, {"member": "e⁻ + MoO2Cl → MoOCl⁺ + O + 2 e⁻ (X = Cl)", "note": "ωB97M-V is 0.36 eV from CCSD(T) for this value, so the main value is unsure. CCSD(T) is unsure, since its triples move it by 0.65 eV for this value.", "ωB97M-V": 14.31, "PBE0-D3(BJ)": 14.35, "r²SCAN-D4": 14.83, "B2GP-PLYP-D3(BJ)": 14.7, "CCSD(T)": 14.67}, {"member": "e⁻ + MoO2Br → MoOBr⁺ + O + 2 e⁻ (X = Br)", "note": "CCSD(T) is unsure, since its triples move it by 0.64 eV for this value.", "ωB97M-V": 14.21, "PBE0-D3(BJ)": 14.23, "r²SCAN-D4": 14.7, "B2GP-PLYP-D3(BJ)": 14.58, "CCSD(T)": 14.56}, {"member": "e⁻ + MoO2(NH2) → MoO(NH2)⁺ + O + 2 e⁻ (X = NH2, amido)", "note": "ωB97M-V is 0.38 eV from CCSD(T) for this value, so the main value is unsure. CCSD(T) is unsure, since its triples move it by 0.63 eV for this value.", "ωB97M-V": 13.97, "PBE0-D3(BJ)": 14.02, "r²SCAN-D4": 14.51, "B2GP-PLYP-D3(BJ)": 14.33, "CCSD(T)": 14.35}, {"member": "e⁻ + MoO2(NMe2) → MoO(NMe2)⁺ + O + 2 e⁻ (X = NMe2, dimethylamido)", "note": "ωB97M-V is 0.37 eV from CCSD(T) for this value, so the main value is unsure. CCSD(T) is unsure, since its triples move it by 0.61 eV for this value.", "ωB97M-V": 13.62, "PBE0-D3(BJ)": 13.62, "r²SCAN-D4": 14.09, "B2GP-PLYP-D3(BJ)": 13.95, "CCSD(T)": 13.99}, {"member": "e⁻ + MoO2(NEtMe) → MoO(NEtMe)⁺ + O + 2 e⁻ (X = NEtMe, ethylmethylamido)", "note": "ωB97M-V is 0.38 eV from CCSD(T) for this value, so the main value is unsure. CCSD(T) is unsure, since its triples move it by 0.61 eV for this value.", "ωB97M-V": 13.53, "PBE0-D3(BJ)": 13.52, "r²SCAN-D4": 13.99, "B2GP-PLYP-D3(BJ)": 13.85, "CCSD(T)": 13.91}, {"member": "e⁻ + MoO2(NEt2) → MoO(NEt2)⁺ (rearranged) + O + 2 e⁻ (X = NEt2, diethylamido)", "note": "MoO(NEt2)⁺ has 1 new Mo–C contact at a bonding distance (2.55 Å). So this value isn't comparable with an intact ion's.", "ωB97M-V": 13.13, "PBE0-D3(BJ)": 13.11, "r²SCAN-D4": 13.57, "B2GP-PLYP-D3(BJ)": 13.47}, {"member": "e⁻ + MoO2(OH) → MoO(OH)⁺ + O + 2 e⁻ (X = OH, hydroxo)", "note": "ωB97M-V is 0.38 eV from CCSD(T) for this value, so the main value is unsure. CCSD(T) is unsure, since its triples move it by 0.64 eV for this value.", "ωB97M-V": 14.01, "PBE0-D3(BJ)": 14.08, "r²SCAN-D4": 14.6, "B2GP-PLYP-D3(BJ)": 14.38, "CCSD(T)": 14.38}, {"member": "e⁻ + MoO2(OMe) → MoO(OMe)⁺ + O + 2 e⁻ (X = OMe, methoxo)", "note": "CCSD(T) is unsure, since its triples move it by 0.60 eV for this value.", "ωB97M-V": 13.78, "PBE0-D3(BJ)": 13.83, "r²SCAN-D4": 14.29, "B2GP-PLYP-D3(BJ)": 14.11, "CCSD(T)": 14.12}, {"member": "e⁻ + MoO2(OEt) → MoO(OEt)⁺ + O + 2 e⁻ (X = OEt, ethoxo)", "ωB97M-V": 13.71, "PBE0-D3(BJ)": 13.75, "r²SCAN-D4": 14.2, "B2GP-PLYP-D3(BJ)": 14.03, "CCSD(T)": 14.06}, {"member": "e⁻ + MoO2(OiPr) → MoO(OiPr)⁺ + O + 2 e⁻ (X = OiPr, isopropoxo)", "ωB97M-V": 13.66, "PBE0-D3(BJ)": 13.68, "r²SCAN-D4": 14.12, "B2GP-PLYP-D3(BJ)": 13.97, "CCSD(T)": 13.99}, {"member": "e⁻ + MoO2(acac) → MoO(acac)⁺ + O + 2 e⁻ (X = acac, acetylacetonato)", "ωB97M-V": 12.84, "PBE0-D3(BJ)": 12.79, "r²SCAN-D4": 13.19, "B2GP-PLYP-D3(BJ)": 13.14}, {"member": "e⁻ + MoO2(Me-amd) → MoO(Me-amd)⁺ + O + 2 e⁻ (X = Me-amd, N,N'-dimethylacetamidinato)", "ωB97M-V": 12.97, "PBE0-D3(BJ)": 13.08, "r²SCAN-D4": 13.52, "B2GP-PLYP-D3(BJ)": 13.26}], "agreement": {"margin": 0.05, "all methods": {"on_each_member's_sign": {"agree": 16, "disagree": 0}, "on_each_pair's_order": {"agree": 108, "disagree": 1, "too_close_to_tell": 11}}, "PBE0-D3(BJ) against ωB97M-V": {"on_each_member's_sign": {"agree": 16, "disagree": 0}, "on_each_pair's_order": {"agree": 111, "disagree": 1, "too_close_to_tell": 8}, "mean_difference": 0.0437, "mean_absolute_difference_as_percent_of_the_mean_size": 0.4, "mean_absolute_difference_in_changes_between_members_as_percent_of_their_mean_size": 12.5}, "r²SCAN-D4 against ωB97M-V": {"on_each_member's_sign": {"agree": 16, "disagree": 0}, "on_each_pair's_order": {"agree": 111, "disagree": 0, "too_close_to_tell": 9}, "mean_difference": 0.509, "mean_absolute_difference_as_percent_of_the_mean_size": 3.7, "mean_absolute_difference_in_changes_between_members_as_percent_of_their_mean_size": 15.5}, "B2GP-PLYP-D3(BJ) against ωB97M-V": {"on_each_member's_sign": {"agree": 16, "disagree": 0}, "on_each_pair's_order": {"agree": 114, "disagree": 0, "too_close_to_tell": 6}, "mean_difference": 0.346, "mean_absolute_difference_as_percent_of_the_mean_size": 2.5, "mean_absolute_difference_in_changes_between_members_as_percent_of_their_mean_size": 7.6}, "CCSD(T) against ωB97M-V": {"on_each_member's_sign": {"agree": 13, "disagree": 0}, "on_each_pair's_order": {"agree": 70, "disagree": 0, "too_close_to_tell": 8}, "mean_difference": 0.348, "mean_absolute_difference_as_percent_of_the_mean_size": 2.5, "mean_absolute_difference_in_changes_between_members_as_percent_of_their_mean_size": 11.6}}}, {"quantity": "the threshold at 0 K of dissociative attachment, with the electron on what remains, in eV", "methods_and_checks": ["A threshold is the least energy that an electron has to bring for the parts at rest, with no barrier or resonance calculated, and a negative one means that the step gives out energy. Single points in PySCF, in a triple-zeta basis with diffuse functions (quadruple zeta for CCSD(T)), on ωB97X-D3(BJ) structures, with a shared spin–orbit shift and, unless the value is vertical, zero-point energy. A member may never have been made. Each ion has the lowest form that any start reached. Other isomers weren't searched for, and may lie lower. Thresholds of attachment aren't checked against measurements."], "members": [{"member": "e⁻ + MoO2H → Mo(O)H⁻ + O (X = H)", "note": "CCSD(T) is unsure, since its triples move it by 0.80 eV for this value. The triplet of Mo(O)H⁻ lies too close to its quintet to be sure of its spin.", "ωB97M-V": 5.09, "PBE0-D3(BJ)": 5.03, "r²SCAN-D4": 5.39, "B2GP-PLYP-D3(BJ)": 5.66, "CCSD(T)": 5.38}, {"member": "e⁻ + MoO2Me → Mo(O)Me⁻ + O (X = Me)", "note": "The methods disagree on the spin of Mo(O)Me⁻: the quintet is lower in PBE0-D3(BJ) and r²SCAN-D4, by up to 0.16 eV. The relaxed Mo(O)Me⁻ is taken as the triplet in every method. In the reference determinant of B2GP-PLYP-D3(BJ), Mo(O)Me⁻ is a mixture of spins (⟨S²⟩ is 2.21, against 2.00 for a pure triplet), which makes B2GP-PLYP-D3(BJ) less sure.", "ωB97M-V": 5.28, "PBE0-D3(BJ)": 5.45, "r²SCAN-D4": 5.89, "B2GP-PLYP-D3(BJ)": 5.81, "CCSD(T)": 5.49}, {"member": "e⁻ + MoO2Et → Mo(O)Et⁻ + O (X = Et)", "note": "MoO2Et has 1 further Mo–H contact at a bonding distance (2.01 Å). The methods disagree on the spin of Mo(O)Et⁻: the quintet is lower in PBE0-D3(BJ) and r²SCAN-D4, by up to 0.18 eV. The relaxed Mo(O)Et⁻ is taken as the triplet in every method. In the reference determinant of B2GP-PLYP-D3(BJ), Mo(O)Et⁻ is a mixture of spins (⟨S²⟩ is 2.22, against 2.00 for a pure triplet), which makes B2GP-PLYP-D3(BJ) less sure.", "ωB97M-V": 5.62, "PBE0-D3(BJ)": 5.79, "r²SCAN-D4": 6.21, "B2GP-PLYP-D3(BJ)": 6.11, "CCSD(T)": 5.82}, {"member": "e⁻ + MoO2F → MoOF⁻ + O (X = F)", "note": "CCSD(T) is unsure, since its triples move it by 0.60 eV for this value.", "ωB97M-V": 4.71, "PBE0-D3(BJ)": 4.92, "r²SCAN-D4": 5.4, "B2GP-PLYP-D3(BJ)": 5.19, "CCSD(T)": 4.97}, {"member": "e⁻ + MoO2Cl → MoOCl⁻ + O (X = Cl)", "note": "The methods disagree on the spin of MoOCl⁻: the quintet is lower in PBE0-D3(BJ) and r²SCAN-D4, by up to 0.12 eV. The relaxed MoOCl⁻ is taken as the triplet in every method. CCSD(T) is unsure, since its triples move it by 0.63 eV for this value.", "ωB97M-V": 4.52, "PBE0-D3(BJ)": 4.73, "r²SCAN-D4": 5.2, "B2GP-PLYP-D3(BJ)": 5.04, "CCSD(T)": 4.82}, {"member": "e⁻ + MoO2Br → MoOBr⁻ + O (X = Br)", "note": "The methods disagree on the spin of MoOBr⁻: the quintet is lower in PBE0-D3(BJ) and r²SCAN-D4, by up to 0.18 eV. The relaxed MoOBr⁻ is taken as the triplet in every method. CCSD(T) is unsure, since its triples move it by 0.63 eV for this value.", "ωB97M-V": 4.48, "PBE0-D3(BJ)": 4.69, "r²SCAN-D4": 5.17, "B2GP-PLYP-D3(BJ)": 5.01, "CCSD(T)": 4.78}, {"member": "e⁻ + MoO2(NH2) → MoO(NH2)⁻ + O (X = NH2, amido)", "note": "In the reference determinant of B2GP-PLYP-D3(BJ), MoO(NH2)⁻ is a mixture of spins (⟨S²⟩ is 2.26, against 2.00 for a pure triplet), which makes B2GP-PLYP-D3(BJ) less sure.", "ωB97M-V": 5.49, "PBE0-D3(BJ)": 5.67, "r²SCAN-D4": 6.13, "B2GP-PLYP-D3(BJ)": 5.98, "CCSD(T)": 5.73}, {"member": "e⁻ + MoO2(NMe2) → MoO(NMe2)⁻ + O (X = NMe2, dimethylamido)", "note": "In the reference determinant of B2GP-PLYP-D3(BJ), MoO(NMe2)⁻ is a mixture of spins (⟨S²⟩ is 2.22, against 2.00 for a pure triplet), which makes B2GP-PLYP-D3(BJ) less sure.", "ωB97M-V": 5.65, "PBE0-D3(BJ)": 5.81, "r²SCAN-D4": 6.24, "B2GP-PLYP-D3(BJ)": 6.16, "CCSD(T)": 5.92}, {"member": "e⁻ + MoO2(NEtMe) → MoO(NEtMe)⁻ + O (X = NEtMe, ethylmethylamido)", "note": "In the reference determinant of B2GP-PLYP-D3(BJ), MoO(NEtMe)⁻ is a mixture of spins (⟨S²⟩ is 2.21, against 2.00 for a pure triplet), which makes B2GP-PLYP-D3(BJ) less sure.", "ωB97M-V": 5.64, "PBE0-D3(BJ)": 5.8, "r²SCAN-D4": 6.21, "B2GP-PLYP-D3(BJ)": 6.14, "CCSD(T)": 5.92}, {"member": "e⁻ + MoO2(NEt2) → MoO(NEt2)⁻ + O (X = NEt2, diethylamido)", "note": "In the reference determinant of B2GP-PLYP-D3(BJ), MoO(NEt2)⁻ is a mixture of spins (⟨S²⟩ is 2.20, against 2.00 for a pure triplet), which makes B2GP-PLYP-D3(BJ) less sure.", "ωB97M-V": 5.64, "PBE0-D3(BJ)": 5.81, "r²SCAN-D4": 6.22, "B2GP-PLYP-D3(BJ)": 6.16}, {"member": "e⁻ + MoO2(OH) → MoO(OH)⁻ + O (X = OH, hydroxo)", "ωB97M-V": 5.08, "PBE0-D3(BJ)": 5.28, "r²SCAN-D4": 5.75, "B2GP-PLYP-D3(BJ)": 5.54, "CCSD(T)": 5.32}, {"member": "e⁻ + MoO2(OMe) → MoO(OMe)⁻ + O (X = OMe, methoxo)", "ωB97M-V": 5.12, "PBE0-D3(BJ)": 5.32, "r²SCAN-D4": 5.81, "B2GP-PLYP-D3(BJ)": 5.61, "CCSD(T)": 5.38}, {"member": "e⁻ + MoO2(OEt) → MoO(OEt)⁻ + O (X = OEt, ethoxo)", "ωB97M-V": 5.16, "PBE0-D3(BJ)": 5.35, "r²SCAN-D4": 5.82, "B2GP-PLYP-D3(BJ)": 5.65, "CCSD(T)": 5.42}, {"member": "e⁻ + MoO2(OiPr) → MoO(OiPr)⁻ + O (X = OiPr, isopropoxo)", "ωB97M-V": 5.15, "PBE0-D3(BJ)": 5.37, "r²SCAN-D4": 5.85, "B2GP-PLYP-D3(BJ)": 5.66, "CCSD(T)": 5.41}, {"member": "e⁻ + MoO2(acac) → MoO(acac)⁻ + O (X = acac, acetylacetonato)", "note": "In ωB97M-V, MoO(acac)⁻ is a mixture of spins (⟨S²⟩ is 0.64, against 0.00 for a pure singlet), and no energy is corrected for that.", "ωB97M-V": 5.4, "PBE0-D3(BJ)": 5.35, "r²SCAN-D4": 5.59, "B2GP-PLYP-D3(BJ)": 5.86}, {"member": "e⁻ + MoO2(Me-amd) → MoO(Me-amd)⁻ + O (X = Me-amd, N,N'-dimethylacetamidinato)", "note": "The methods disagree on the spin of MoO(Me-amd)⁻: the singlet is lower in r²SCAN-D4 and B2GP-PLYP-D3(BJ), by up to 0.22 eV. The relaxed MoO(Me-amd)⁻ is taken as the triplet in every method. In the reference determinant of B2GP-PLYP-D3(BJ), MoO(Me-amd)⁻ is a mixture of spins (⟨S²⟩ is 2.71, against 2.00 for a pure triplet), which makes B2GP-PLYP-D3(BJ) less sure.", "ωB97M-V": 6.41, "PBE0-D3(BJ)": 6.46, "r²SCAN-D4": 6.81, "B2GP-PLYP-D3(BJ)": 6.93}], "agreement": {"margin": 0.05, "all methods": {"on_each_member's_sign": {"agree": 16, "disagree": 0}, "on_each_pair's_order": {"agree": 98, "disagree": 6, "too_close_to_tell": 16}}, "PBE0-D3(BJ) against ωB97M-V": {"on_each_member's_sign": {"agree": 16, "disagree": 0}, "on_each_pair's_order": {"agree": 103, "disagree": 1, "too_close_to_tell": 16}, "mean_difference": 0.149, "mean_absolute_difference_as_percent_of_the_mean_size": 3.1, "mean_absolute_difference_in_changes_between_members_as_percent_of_their_mean_size": 15.7}, "r²SCAN-D4 against ωB97M-V": {"on_each_member's_sign": {"agree": 16, "disagree": 0}, "on_each_pair's_order": {"agree": 100, "disagree": 5, "too_close_to_tell": 15}, "mean_difference": 0.578, "mean_absolute_difference_as_percent_of_the_mean_size": 11.0, "mean_absolute_difference_in_changes_between_members_as_percent_of_their_mean_size": 28.1}, "B2GP-PLYP-D3(BJ) against ωB97M-V": {"on_each_member's_sign": {"agree": 16, "disagree": 0}, "on_each_pair's_order": {"agree": 104, "disagree": 0, "too_close_to_tell": 16}, "mean_difference": 0.504, "mean_absolute_difference_as_percent_of_the_mean_size": 9.6, "mean_absolute_difference_in_changes_between_members_as_percent_of_their_mean_size": 5.8}, "CCSD(T) against ωB97M-V": {"on_each_member's_sign": {"agree": 13, "disagree": 0}, "on_each_pair's_order": {"agree": 66, "disagree": 0, "too_close_to_tell": 12}, "mean_difference": 0.259, "mean_absolute_difference_as_percent_of_the_mean_size": 5.0, "mean_absolute_difference_in_changes_between_members_as_percent_of_their_mean_size": 7.8}}}]}